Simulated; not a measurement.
{"formula": "BaPbF6", "space_group": "R-3", "property": "point defect", "of": {"defect": "La on Ba's site"}, "method": {"name": "HSE06 supercell at one k-point, with the atoms held where r²SCAN left them after a search in PBEsol, and corrected for its size", "program": "VASP 6.6.1, with our DFT code for the band gap and the permittivities, and pydefect 0.10.1 for the correction"}, "notes": ["Charges from +2 to −1 were calculated, in a supercell of 64 atoms whose images lie 10.0 Å apart. There, at one mean-value k-point, away from Γ, VASP relaxed 13 defect structures with PBEsol, and then, with r²SCAN, the best at each charge that the defect held. A relaxation stops, often at its first step in the second functional, once it is predicted to gain under 4 meV more in the first or 8 meV in the second, and that gain is counted. One that runs out of steps may have up to 50 meV left. The size correction (after Kumagai and Oba) uses a static permittivity of 9.2 to 9.9 by axis.", "Where La has a partly filled d or f shell, its levels are less sure, since its structures and spins come from semilocal functionals, and a hybrid too can misplace such a shell.", "This La has its usual valence at a charge of +1, so at −1 the last electrons may be trapped on the host's atoms beside it. Only the nearest neighbours are listed, so longer bonds may be left out.", "In such a compound of Pb, HSE06's gap may be too wide as well as too narrow, and the levels' depths err with it.", "The remaining notes are on the crystal's structure and ground state.", "The gap of a halide in r²SCAN is typically 25 to 35% too narrow, by our tests."], "structure": {"cell": {"a": 7.449, "c": 7.517}, "sites": [["Ba", "3a", 0, 0, 0], ["Pb", "3b", 0, 0, 0.5], ["F", "18f", 0.059, 0.2379, 0.6768]], "relaxed_in": "r²SCAN", "starting_structure": "a calculated one from the Materials Cloud three-dimensional crystals database, as copied in the data set Massive Atomic Diversity"}, "values": {"host_band_gap_eV": 5.36, "stable_charges": [1, -1], "further_charges_may_be_stable": true, "transition_levels": [{"charges": "+1/-1", "above_valence_band_eV": 4.27, "below_conduction_band_eV": 1.09}]}, "ground_state": {"method": "r²SCAN", "program": "our DFT code", "energy_above_hull_meV_per_atom": 0, "magnetic_order": "none"}, "notes_on_the_results": {"notes": ["VASP then ran HSE06 on four of the defect's structures and on the perfect cell, with the atoms held. Those are the states that were stable in r²SCAN or might become so, with any other spin that lay lowest in PBEsol but that neither of the two could hold, and the hybrid hasn't tested any other charge. The valence-band top is the perfect cell's highest level, moved by r²SCAN's step from its k-point to the true top, and the gap of 5.4 eV is HSE06's by our DFT code. These values leave out spin–orbit coupling, which widens the ground state's gap by 0.02 eV.", "The study in r²SCAN has these doubts. At a charge of +2, but for the move of the valence-band top to HSE06's, holes are bound hardly more deeply than in the perfect crystal, if at all, and may lie on the host. So that charge isn't counted. At a charge of 0 the electron is loosely trapped. In our tests such ones came out up to 1.1 eV deeper than in HSE06, so that charge's energy and levels aren't settled. That charge may be the lowest in mid-gap, so the energy there isn't settled. Whether a charge more positive than +1 is stable isn't known, since that turns on an energy that this method can't give. The hybrid ran only on its structures, so a level beside a charge of +2 isn't settled here either.", "As the Fermi level rises through the gap, the defect's charge goes from +1 to −1. (+1/−1) lies 4.27 eV above the valence-band top and 1.09 eV below the conduction-band bottom. It takes more than one electron at once (negative U), and there the charge 0 lies 0.30 eV higher.", "Counting from the valence-band top, the study from r²SCAN's energies, in the same gap, has (+2/+1) at 0.68 eV; (+1/0) at 3.56 eV; (0/−1) unsettled at 4.89 eV. That study's energy at a charge of 0 isn't plain r²SCAN's, whose self-interaction tends to spread a carrier. The trapped electron's energy is taken from its orbital, as calculated in the same structure without that carrier. Not all of that study's levels are settled.", "At a charge of +1, it has 12 F at 2.61 to 2.70 Å, where Ba had 12 F at 2.80 to 2.91 Å. At a charge of −1, it has 11 F at 2.32 to 3.02 Å, where Ba had 12 F at 2.80 to 2.91 Å (of which 1 F is now 3.20 Å away), and lies 0.3 Å off the site.", "With self-interaction taken out, the study in r²SCAN traps an electron 1.80 eV from the conduction-band bottom, at a charge of 0. Methods can differ by half an eV or more on such a carrier, even on one structure."], "on_the_method": {"known_error": "Twenty donors' levels were 0.13 eV from measured ones on average, but the eight deeper than 0.1 eV were 0.3 off and the worst 1.2."}}, "run_times": {"this_property": ["Our DFT code, r²SCAN single point (8 atoms, 81 k-points): 6 s on 4 vCPUs (AMD EPYC).", "Our DFT code, HSE06 single point with band energies (8 atoms, 54 k-points, bands at 2 k-points): 19 s on 16 vCPUs (AMD EPYC).", "Our DFT code, r²SCAN single point with band energies (8 atoms, 160 k-points, bands at 4 k-points): 8 s on 4 vCPUs (AMD EPYC).", "Our DFT code, r²SCAN DFPT Γ-point phonons, permittivity and Born charges with their ground state (8 atoms, 81 k-points, further k-points of its own for the field's response): 16 s on 16 vCPUs (AMD EPYC).", "pydefect, finite-size charge corrections, 23 runs: 2 to 3 s each on 4 vCPUs, summing to 48 s.", "Its runs, timed or not, include those on the perfect crystal, and the semilocal search for the defect's structures."]}}